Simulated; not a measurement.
{"formula": "ZrF4", "space_group": "P2_1/c", "property": "point defect", "of": {"defect": "F vacancy", "site": ["F", "4e", 0.1414, 0.6578, 0.5213]}, "method": {"name": "DD-RSH-CAM supercell at one k-point, with the atoms held where r²SCAN left them after a search in PBEsol, and corrected for its size", "program": "VASP 6.6.1, with our DFT code for the band gap and the permittivities, and pydefect 0.10.1 for the correction", "known_error": "Seven anion vacancies' levels were 0.2 eV from measured ones on average."}, "notes": ["VASP then ran DD-RSH-CAM on three of the defect's structures and on the perfect cell, with the atoms held. Those are the states that were stable in r²SCAN or might become so, and the hybrid hasn't tested any other charge. The valence-band top is the perfect cell's highest level, moved by r²SCAN's step from its k-point to the true top, and the gap of 11.2 eV is DD-RSH-CAM's by our DFT code. DD-RSH-CAM's share of exact exchange falls from 100% at short range to 37% at long range, which is the inverse of the crystal's electronic permittivity, and is half way between at 0.3 Å. Where a band edge is made of d levels whose shell isn't full, DD-RSH-CAM's gap can be far too wide: by 1 to 3 eV in the monoxides from MnO to NiO (Liu et al., 2020, J. Phys.: Condens. Matter 32, 015502). In our tests it is 0.7 eV too wide in TiO₂, whose shell is empty, and in LiCoO₂, whose cobalt has no moment, it is 6.5 eV where HSE06 gives 4.2.", "The remaining notes are on the crystal's structure and ground state.", "The measured crystal that matches it was made under high pressure, and may be only metastable at normal pressure.", "The gap of a halide in r²SCAN is typically 25 to 35% too narrow, by our tests."], "caution": "Some of these results are doubtful; see the notes after them.", "structure": {"cell": {"a": 5.589, "b": 5.602, "c": 7.98, "beta": 105.91}, "sites": [["Zr", "4e", 0.2117, 0.1666, 0.1698], ["F", "4e", 0.0053, 0.0399, 0.7086], ["F", "4e", 0.1414, 0.6578, 0.5213], ["F", "4e", 0.3131, 0.2405, 0.4522], ["F", "4e", 0.4827, 0.0423, 0.7348]], "relaxed_in": "r²SCAN", "starting_structure": "a measured one from the Crystallography Open Database"}, "values": {"host_band_gap_eV": 11.18, "stable_charges": [1, 0], "transition_levels": [{"charges": "+1/0", "above_valence_band_eV": 9.64, "below_conduction_band_eV": 1.55}]}, "ground_state": {"method": "r²SCAN", "program": "our DFT code", "energy_above_hull_meV_per_atom": 0, "magnetic_order": "none"}, "notes_on_the_results": {"notes": ["Charges from +1 to −1 were calculated, in a supercell of 80 atoms whose images lie 10.1 Å apart. There, at one mean-value k-point, away from Γ, VASP relaxed seven defect structures with PBEsol, and then, with r²SCAN, the best at each charge that the defect held. A relaxation stops, often at its first step in the second functional, once it is predicted to gain under 4 meV more in the first or 8 meV in the second, and that gain is counted. One that runs out of steps may have up to 50 meV left. The size correction (after Kumagai and Oba) uses a static permittivity of 8.7 to 12.4 by axis. Of three sites it is on the one that is lowest at a charge of +1, by 0.77 and 0.87 eV in PBEsol. Its other charges were started only there, and on another site its levels may differ. Of the four sites that F has, only three were calculated.", "As the Fermi level rises through the gap, the defect's charge goes from +1 to 0. (+1/0) lies 9.64 eV above the valence-band top and 1.55 eV below the conduction-band bottom. No negative state was found to be stable in the gap (though the crossing (0/−1) lies only 0.13 eV inside the conduction band).", "Counting from the valence-band top, the study from r²SCAN's energies, in HSE06's gap of 7.8 eV, has (+1/0) at 6.98 eV. That puts (+1/0) 0.87 eV below HSE06's conduction-band bottom.", "At a charge of +1, its 2 nearest Zr (at first 2.14 Å away) move about 0.2 Å outwards, and its 4 nearest F (at first 2.33 to 2.59 Å away) move by 0.1 to 0.5 Å inwards. At a charge of 0, with one unpaired electron and 92% of the atoms' spin on two Zr, its 2 nearest Zr (at first 2.14 Å away) move about 0.1 Å outwards, and its 4 nearest F (at first 2.33 to 2.59 Å away) move about 0.15 Å inwards.", "At a charge of −1, DD-RSH-CAM leaves a force of 1.0 eV/Å, net of any in the perfect cell, on an atom of a localised state that misses being stable by 0.13 eV, so that state might gain up to some tenths of an eV by relaxing."]}, "run_times": {"this_property": ["Our DFT code, r²SCAN DFPT permittivity and Born charges with their ground state (20 atoms, 40 k-points, further k-points of its own for the field's response): 12 s on 16 vCPUs (AMD EPYC).", "Our DFT code, RPA@r²SCAN dielectric matrix at one q-point with its ground state (20 atoms, 2 k-points, 1,002 empty bands, 150 eV screening cutoff): 19 s on 16 vCPUs (AMD EPYC).", "Our DFT code, DD-RSH-CAM single point (20 atoms, 24 k-points): 44 s on 16 vCPUs (AMD EPYC).", "Our DFT code, DD-RSH-CAM's screened stand-in single point with band energies (20 atoms, 24 k-points, bands at 4 k-points): 97 s on 16 vCPUs (AMD EPYC).", "Our DFT code, r²SCAN single point (20 atoms, 40 k-points): 8 s on 4 vCPUs (AMD EPYC).", "Our DFT code, HSE06 single point with band energies (20 atoms, 24 k-points, bands at 4 k-points): 82 s on 16 vCPUs (AMD EPYC).", "Our DFT code, r²SCAN single point with band energies (20 atoms, 90 k-points, bands at 4 k-points): 16 s on 4 vCPUs (AMD EPYC).", "Our DFT code, r²SCAN DFPT Γ-point phonons, permittivity and Born charges with their ground state (20 atoms, 40 k-points, further k-points of its own for the field's response): 41 s on 16 vCPUs (AMD EPYC).", "pydefect, finite-size charge corrections, 9 runs: 2 to 3 s each on 4 vCPUs (AMD EPYC), summing to 23 s.", "Its runs, timed or not, include those on the perfect crystal, and the semilocal search for the defect's structures."]}}